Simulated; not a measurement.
{"formula": "BaPd2Ge3", "space_group": "Cmcm", "property": "plasma frequency and Fermi velocity", "method": {"name": "r²SCAN", "program": "The DFT code and BoltzTraP2 26.3.1", "known_error": "In our tests on 28 metals, its plasma frequencies missed the measured ones by 13% in the median and were mostly too high, most of all in the magnets Fe and FeSn, at 1.7 and 2.6 times the measured."}, "notes": ["BoltzTraP2 interpolated the bands from 943 irreducible k-points. The sums over the Fermi surface are at 300 K, without spin–orbit coupling. The plasma frequency is Drude's, unscreened. All electrons are taken to have one mean free path λ, which isn't calculated. Correlations that make electrons heavier are left out."], "structure": {"cell": {"a": 8.335, "b": 9.901, "c": 6.348}, "sites": [["Ba", "4c", 0, 0.2021, 0.25], ["Pd", "8e", 0.3267, 0, 0], ["Ge", "4c", 0, 0.6355, 0.25], ["Ge", "8g", 0.148, 0.8822, 0.25]], "relaxed_in": "r²SCAN", "starting_structure": "a calculated one from the Alexandria database"}, "values": {"plasma_frequency_eV": 3.3, "rms_fermi_velocity_1e5_m_per_s": 4.09, "resistivity_times_mean_free_path_1e-16_ohm_m2": 19.7, "lowest_plasma_frequency_eV": 3.09, "highest_plasma_frequency_eV": 3.41, "resistivity_times_mean_free_path_along_best_axis_1e-16_ohm_m2": 18.8, "resistivity_times_mean_free_path_along_worst_axis_1e-16_ohm_m2": 21.6}, "ground_state": {"method": "r²SCAN", "program": "dft", "energy_above_hull_meV_per_atom": 91, "magnetic_order": "none"}, "notes_on_the_results": {"notes": ["The plasma frequency is 3.41 eV along a, 3.39 along c and 3.09 along b, with a root mean square of 3.30. On their own k-mesh, these sums have 0.54 states per eV and atom at the Fermi level.", "The resistivity times λ is 18.8 × 10⁻¹⁶ Ω m² along a, 19.1 along c and 21.6 along b, with a harmonic mean of 19.7."]}, "run_times": {"this_property": ["r²SCAN single point with band energies, 7 runs (12 atoms, 180 k-points): from 18 s (bands at 58 k-points) to 1.8 min (bands at 320 k-points) on 16 vCPUs, summing to 6.0 min.", "BoltzTraP2, band interpolation and Boltzmann transport, 4 runs (12 atoms, 7 bands): from 4 s (142 irreducible k-points) to 11 s (943 irreducible k-points) on 4 vCPUs (AMD EPYC), summing to 26 s.", "Together these used 97 vCPU-minutes."]}}